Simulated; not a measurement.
{"formula": "FeB", "space_group": "Cmcm", "property": "surface energy and work function", "of": {"face": "(0 1 0)", "termination": "Fe, with B at 0.60 Å beneath it as cut"}, "method": {"name": "r²SCAN on a slab", "program": "dft", "known_error": "In our r²SCAN tests on four faces of Fe and Ni, work functions were 0.25 to 1.0 eV too low, and Fe's mean surface energy matched measurement; other magnets' are untested."}, "notes": ["The slab was started in the crystal's magnetic order, and no other was tried at the face.", "The surface stress is rough: in our test on one face of a metal, it went from 0.8 to 1.9 N/m with the mesh and the thickness.", "The moments are sizes, for each element's outermost atoms, however deep those lie. Each is within a sphere whose radius is about 0.4 of its atom's shortest bond, so a change in that bond at the face changes the value by that alone.", "The cut breaks 47.1 Fe–Fe (2.60 Å) and 23.6 Fe–B (2.19 Å) bonds per nm², for the two new faces together.", "The slab is bare and stoichiometric. A learned potential (PET-OMat) chose its cut and starting positions, from which r²SCAN relaxed it. A reconstruction may have been missed, and no other thickness was tried.", "The remaining notes are on the crystal's structure and ground state.", "r²SCAN can give a metal moments that are too large, or that the real one lacks, and can choose the wrong order."], "structure": {"cell": {"a": 2.905, "b": 7.593, "c": 2.922}, "sites": [["Fe", "4c", 0, 0.1457, 0.25], ["B", "4c", 0, 0.4336, 0.25]], "relaxed_in": "r²SCAN", "starting_structure": "a calculated one from the Materials Project", "slab": {"atoms": 12, "thickness_A": 11.4, "surface_cell": {"a": 2.9, "b": 2.92, "gamma": 90.0}}}, "values": {"surface_energy_J_per_m2": 2.42, "work_function_eV": 4.43, "tensile_surface_stress_averaged_over_directions_N_per_m": 1.7, "outer_atoms_move_out_from_slab_middle_A": {"Fe": -0.13}, "moment_within_spheres_of_topmost_atoms_μB": {"Fe": 1.77}, "their_moment_within_spheres_in_the_crystal_μB": {"Fe": 1.99}}, "measured": ["Measured on FeB (Pnma): work function 3.6 eV."], "ground_state": {"method": "r²SCAN", "program": "dft", "energy_above_hull_meV_per_atom": 0, "magnetic_order": "ferromagnetic"}, "run_times": {"this_property": ["The learned potential PET-OMat, screening and relaxations of candidate slabs, 3 runs (at most 96 atoms): from 19 s (1 face) to 68 s (12 faces) on 16 vCPUs, summing to 1.8 min.", "r²SCAN relaxation in a fixed cell, 4 runs (spin-polarised, cell with vacuum): from 55 s (16 atoms, 169 k-points, 5 steps) to 13 min (32 atoms, 63 k-points, 6 steps) on 16 vCPUs, summing to 20 min.", "r²SCAN single point, 8 runs (spin-polarised): from 14 s (4 atoms, 8,303 k-points) to 9.3 min (32 atoms, 140 k-points, cell with vacuum) on 16 vCPUs, summing to 18 min.", "Together these used 11 vCPU-hours.", "These runs were for 4 cuts of its faces together."]}}